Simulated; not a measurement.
{"formula": "MnPaNpO6", "space_group": "C2/c", "property": "band gap", "method": {"name": "HSE06, without phonons or spin–orbit coupling", "program": "dft", "known_error": "We have no test on such magnets, and in our tests on four magnetic dioxides of actinides HSE06 missed the measured gap by 0.3 eV on average."}, "notes": ["The least direct gap is taken within one spin.", "HSE06's band edges were sought on its k-mesh, at points where the ground state's bands lie at or near their edges, and where its own levels pointed to a narrower gap. So a place that symmetry doesn't fix is usually taken from those bands, and is only rough.", "Excitations within a partly filled d shell can absorb light far below this gap.", "Spin–orbit coupling, which is left out, splits a partly filled f shell, and may change this gap markedly.", "Coordinates of k are in the reciprocal axes of the conventional cell.", "The remaining notes are on the crystal's structure and ground state.", "Few compounds of Pa have been made, so a missing competing phase is likelier than usual.", "A partly filled 5f shell has several states in r²SCAN, and a calculation can end in one that is up to 0.1 eV per atom above the lowest, with another gap and another ranking of the magnetic orders. An order of the 5f electrons can distort a crystal far more here than it really does: in our tests it strained a cubic one by 3.5%.", "The ground state's moments on neptunium are the spins alone, without the orbital moments that spin–orbit coupling brings. The real moments on neptunium, and their order, may be quite different, or they may vanish.", "r²SCAN puts the filled 5f levels of neptunium too high and the empty ones too low, so the real gap may be much wider than r²SCAN's, as it was by 1.5 to 2 eV in our tests of three dioxides.", "r²SCAN+U can choose the wrong magnetic order, or give one to a crystal that really has none."], "values": {"band_gap_eV": 2.88, "gap_type": "indirect, but nearly direct", "valence_top_at": "near k = (0, 0.38, 0)", "conduction_bottom_at": "Γ", "least_direct_gap_eV": 2.9, "least_direct_gap_at": "near k = (0, 0.33, 0)", "band_gap_with_spin_orbit_eV": null, "sizes_of_the_largest_moments_within_atomic_spheres_μB": {"Mn": 4.26, "Np": 1.83}}, "structure": {"cell": {"a": 6.168, "b": 9.655, "c": 8.864, "beta": 94.89}, "sites": [["Mn", "4a", 0, 0, 0], ["Pa", "4e", 0, 0.3225, 0.25], ["Np", "4e", 0, 0.6702, 0.25], ["O", "8f", 0.1242, 0.4964, 0.6376], ["O", "8f", 0.156, 0.1657, 0.1293], ["O", "8f", 0.159, 0.1732, 0.6351]], "relaxed_in": "r²SCAN+U (U = 1.7 eV on Mn)", "starting_structure": "a calculated one from the Alexandria database"}, "ground_state": {"method": "r²SCAN+U", "program": "dft", "energy_above_hull_meV_per_atom": 237, "band_gap_eV": 1.04, "band_gap_with_spin_orbit_eV": 1.02, "magnetic_order": "ferromagnetic", "kind_of_order_is_decided_in_this_method": false}, "notes_on_the_results": {"notes": ["At their nearest, the two edges' k-points lie 0.25 Å⁻¹ apart.", "Both edges belong to the majority spin.", "HSE06 with spin–orbit coupling isn't set up here for magnets. The change that the coupling makes in r²SCAN+U would leave a gap of 2.86 eV, but what it does to this partly filled shell there needn't hold in HSE06.", "The remaining notes are on the crystal's structure and ground state.", "The crystal's relaxation began in space group P-31c with 18 atoms in the primitive cell, and didn't keep that symmetry."]}, "run_times": {"this_property": ["HSE06 single point with band energies, 2 runs (18 atoms, 30 k-points, bands at 7 k-points, spin-polarised): 5.7 to 7.3 min each on 16 vCPUs (Intel Xeon).", "PBEsol+U single point, 2 runs (18 atoms, 12 k-points, spin-polarised): 24 to 25 s each on 4 vCPUs (Intel Xeon).", "PBEsol+U search for the lowest filling of the orbitals (18 atoms, 12 k-points, spin-polarised, light settings): 2.2 min on 4 vCPUs (Intel Xeon).", "Together these used 3.7 vCPU-hours."]}}